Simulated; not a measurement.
{"material": "TaMoN on InAlP₂(001)", "family": "metallic compounds on III–V and II–VI semiconductors", "design": {"semiconductor": "InAlP2", "face": "(001)", "contact": "TaMoN"}, "name": "TaMoN on InAlP₂(001)", "semiconductor": "InAlP2", "semiconductor_face": "(001)", "contact": "TaMoN", "contact_structure": "relaxed from COD 1525430", "contact_space_group": "P4/nmm", "spin": "none, so any magnetic order is left out", "terminating_element": null, "segregated_element": null, "method": "Periodic cells of alternating semiconductor and contact, each with two interfaces and its own orientation of the contact, which takes the strain. The learned potential PET-MAD chose each cell's endings and arrangement. Our DFT code then relaxed all but the semiconductor's middle in r²SCAN (PAW, 480 eV). A barrier joins r²SCAN's Fermi level to the bulk's HSE06 band edges through the electrostatic potential in that middle, with spin–orbit coupling in the valence edge. It and the interface energy are means of the cell's two interfaces. The interface energy is against the bulk semiconductor and the strained contact, whose strain energy is the learned potential's, at the chemical potentials given, which are in the middle of any range that is left free, and against the pure element for any added atoms. That with no reservoir has each cell at the potentials that favour it least, of those that the two crystals allow with the difference between the two mixed elements held as given. A relaxation has settled once its forces are under 0.12 eV/Å and the next step promises under 0.03 eV, or once they are under 0.35 eV/Å and two steps have gained under 0.03 eV.", "check_against_measurements": {"summary": "This method failed its comparison with measurements on such contacts. Against 47 published barriers of cleanly laid contacts on III–V crystals, nearly all pure metals and two on an antimony-covered face, it was 0.30 eV off (root mean square), and 0.19 eV too low on average. The difference between two contacts on one crystal was 0.22 eV off, which is worse than the 0.17 eV of predicting none, though the difference between two semiconductors under one metal did beat that. These compounds, the ordered alloys and interface energies are unchecked. So these values are this method's, and aren't known to be a real contact's.", "properties": {}}, "notes": ["every interface is clean and at 0 K; the search lets the outer 3 to 4 Å of each crystal mix, which for a reactive metal can take up most or all of the contact, as that may be only 11 Å thick", "the search is short and can miss the lowest arrangement, and the barriers have no image lowering or band bending", "the k-mesh is shifted to leave out the zone's centre, so states at a band's very edge aren't sampled; a negative barrier means that the Fermi level lies in the band, and its size is rough", "VASP supplied the band edges' small steps from the k-mesh to the true extrema, and the spin–orbit shift", "the two mixed elements' chemical potentials differ as the energies of formation of InP and AlP do, or as nearly as the contact allows", "InAlP₂ is an ordered crystal, which stands for the alloy with equal parts"], "caution": "Some of these results are doubtful; see the notes after them.", "electron_barrier_eV": 1.11, "hole_barrier_eV": 1.12, "hse06_band_gap_eV": 2.23, "interface_energy_J_per_m2": 0.32, "interface_energy_with_no_reservoir_J_per_m2": 2.43, "values_are": "means over the cells", "cells_without_a_result": 0, "barrier_standard_error_eV": 0.1, "barrier_standard_error_is": "from the 0.14 eV by which such a contact's cells usually scatter", "chemical_potentials_against_the_elements_eV": {"In": -0.36, "Al": -1.1, "P": -0.36, "Ta": -0.89, "Mo": -0.89, "N": -0.89}, "cells": [{"contact_face": "(001)", "contact_strains_percent": [-2.8, -2.8], "area_angstrom2": 80.5, "formula": "Al20In20Mo36N55P46Ta51", "electron_barrier_eV": 1.05, "hole_barrier_eV": 1.18, "interface_energy_J_per_m2": -0.05, "rough_electron_barriers_at_the_semiconductors_upper_and_lower_faces_from_the_field_in_its_middle_eV": [0.95, 1.15], "k_mesh": [4, 4, 1], "largest_force_eV_per_angstrom": 0.281, "relaxation_settled": true, "thickest_mixed_layer_angstrom": 0.0, "contact_atoms": 142, "contact_atoms_over_3.6_angstrom_from_the_semiconductors": 108, "structure_from_the_learned_potential": {"lattice_angstrom": [[4.012, 8.024, 0.0], [-8.024, 4.012, 0.0], [-1.797, 3.026, 45.955]], "species": ["Ta", "Ta", "Ta", "Ta", "Ta", "Ta", "Ta", "Ta", "Ta", "N", "N", "N", "N", "N", "N", "N", "N", "N", "N", "N", "N", "N", "N", "N", "N", "N", "N", "Ta", "Ta", "Ta", "Ta", "Ta", "Ta", "Ta", "Ta", "P", "P", "P", "P", "P", "P", "In", "In", "In", "In", "In", "P", "P", "P", "P", "P", "Al", "Al", "Al", "Al", "Al", "P", "P", "P", "P", "P", "In", "In", "In", "In", "In", "P", "P", "P", "P", "P", "Al", "Al", "Al", "Al", "Al", "P", "P", "P", "P", "P", "In", "In", "In", "In", "In", "P", "P", "P", "P", "P", "Al", "Al", "Al", "Al", "Al", "P", "P", "P", "P", "P", "In", "In", "In", "In", "In", "P", "P", "P", "P", "P", "Al", "Al", "Al", "Al", "Al", "P", "P", "P", "P", "P", "N", "Ta", "Ta", "Ta", "Ta", "Ta", "Ta", "Ta", "N", "N", "N", "N", "N", "N", "N", "N", "N", "N", "N", "N", "N", "N", "N", "N", "N", "N", "Ta", "Ta", "Ta", "Ta", "Ta", "Ta", "Ta", "Ta", "Ta", "Mo", "Mo", "Mo", "Mo", "Mo", "Mo", "Mo", "Mo", "Mo", "Mo", "Mo", "Mo", "Mo", "Mo", "Mo", "Mo", "Mo", "Mo", "Ta", "Ta", "Ta", "Ta", "Ta", "Ta", "Ta", "Ta", "Ta", "N", "N", "N", "N", "N", "N", "N", "N", "N", "N", "N", "N", "N", "N", "N", "N", "N", "N", "Ta", "Ta", "Ta", "Ta", "Ta", "Ta", "Ta", "Ta", "Ta", "Mo", "Mo", "Mo", "Mo", "Mo", "Mo", "Mo", "Mo", "Mo", "Mo", "Mo", "Mo", "Mo", "Mo", "Mo", "Mo", "Mo", "Mo"], "cartesian_positions_angstrom": [[-2.061, 4.387, -16.327], [0.619, 9.722, -16.283], [0.63, 3.025, -16.263], [-2.063, 11.02, -16.266], [-4.7, 5.695, -16.262], [-0.694, 6.979, -16.257], [-3.41, 8.375, -16.253], [3.309, 8.339, -16.23], [1.972, 5.7, -16.198], [-4.059, 10.371, -16.045], [-2.71, 6.378, -16.052], [-0.037, 5.004, -16.023], [-4.061, 3.686, -16.013], [-5.402, 7.696, -15.98], [-1.365, 9.001, -15.972], [-6.713, 5.015, -15.96], [1.295, 7.716, -15.955], [-1.392, 2.356, -15.927], [-2.104, 4.452, -14.188], [-3.356, 8.312, -14.1], [-1.981, 11.017, -14.046], [-4.698, 5.7, -14.028], [-0.709, 0.415, -13.984], [-0.672, 6.955, -13.989], [0.62, 2.986, -13.991], [1.87, 5.687, -13.941], [0.59, 9.733, -13.913], [-1.436, 9.075, -13.848], [-6.764, 4.874, -13.77], [-1.444, 2.41, -13.766], [1.375, 7.641, -13.622], [-5.356, 7.828, -13.554], [-2.725, 6.406, -13.427], [-4.024, 3.756, -13.412], [-0.124, 4.922, -13.376], [-2.075, 4.034, -11.638], [-5.796, 4.173, -11.501], [-4.058, 7.436, -11.479], [1.289, 4.165, -11.423], [-1.936, 8.058, -11.424], [1.497, 8.013, -11.286], [-2.025, 10.208, -9.914], [-2.011, 2.064, -9.897], [-5.941, 6.109, -9.882], [1.988, 6.012, -9.865], [-1.914, 5.971, -9.764], [0.008, 2.0, -8.345], [-4.011, 10.036, -8.35], [-4.028, 2.06, -8.33], [-3.978, 6.006, -8.23], [0.058, 6.006, -8.204], [3.995, 8.032, -7.023], [-0.004, 8.067, -7.005], [-3.98, 8.036, -6.998], [0.009, 3.975, -6.975], [-4.016, 4.011, -6.954], [-6.042, 4.012, -5.701], [2.03, 4.008, -5.705], [2.002, 8.029, -5.71], [-1.997, 4.0, -5.685], [-1.993, 8.038, -5.695], [-2.006, 10.03, -4.14], [-6.018, 6.018, -4.14], [2.006, 6.018, -4.14], [-2.006, 2.006, -4.14], [-2.006, 6.018, -4.14], [0.0, 10.03, -2.588], [-4.012, 6.018, -2.588], [-4.012, 10.03, -2.588], [0.0, 2.006, -2.588], [0.0, 6.018, -2.588], [-4.012, 4.012, -1.294], [-4.012, 8.024, -1.294], [0.0, 0.0, -1.294], [0.0, 4.012, -1.294], [0.0, 8.024, -1.294], [-6.018, 4.012, 0.0], [2.006, 4.012, 0.0], [2.006, 8.024, 0.0], [-2.006, 4.012, 0.0], [-2.006, 8.024, 0.0], [-2.006, 10.03, 1.552], [-6.018, 6.018, 1.552], [2.006, 6.018, 1.552], [-2.006, 2.006, 1.552], [-2.006, 6.018, 1.552], [0.0, 10.03, 3.104], [-4.012, 6.018, 3.104], [-4.012, 10.03, 3.104], [0.0, 2.006, 3.104], [0.0, 6.018, 3.104], [-4.012, 4.012, 4.398], [-4.012, 8.024, 4.398], [0.0, 0.0, 4.398], [0.0, 4.012, 4.398], [0.0, 8.024, 4.398], [-6.002, 4.016, 5.694], [1.995, 4.003, 5.714], [2.007, 8.052, 5.691], [-2.01, 4.002, 5.73], [-2.009, 7.973, 5.65], [-1.899, 9.972, 7.155], [1.933, 6.047, 7.228], [-2.119, 6.031, 7.265], [-6.038, 6.003, 7.274], [-1.943, 1.998, 7.304], [-3.945, 10.061, 8.6], [-0.114, 6.087, 8.791], [0.034, 9.913, 8.811], [-4.087, 6.006, 8.908], [0.048, 2.01, 8.925], [-4.127, 8.166, 9.971], [-3.84, 11.919, 10.08], [-0.067, 4.129, 10.116], [-4.011, 3.876, 10.11], [0.212, 7.976, 10.248], [1.942, 4.879, 11.327], [2.266, 7.179, 11.345], [-2.043, 3.716, 11.35], [-5.935, 3.787, 11.492], [-2.576, 8.225, 11.722], [-0.813, 8.235, 11.8], [-2.515, 10.097, 13.461], [0.01, 8.532, 13.607], [-2.305, 3.412, 13.682], [-5.327, 4.738, 13.756], [-3.667, 7.357, 13.859], [2.864, 7.474, 13.865], [1.37, 4.612, 13.872], [-5.72, 6.737, 13.926], [-2.022, 1.307, 13.966], [-4.523, 2.644, 13.994], [-3.316, 5.33, 14.0], [-0.453, 3.999, 14.004], [-4.464, 9.412, 14.062], [0.888, 6.707, 14.077], [-7.22, 3.98, 14.126], [-1.845, 8.193, 14.275], [1.527, 4.696, 15.997], [-2.511, 3.371, 16.007], [-5.195, 4.682, 16.018], [-3.847, 7.379, 16.048], [2.82, 7.379, 16.056], [0.179, 8.708, 16.08], [-2.504, 10.068, 16.127], [0.162, 2.028, 16.1], [-1.188, 6.036, 16.124], [-0.505, 4.027, 16.265], [-1.836, 1.382, 16.272], [-3.164, 5.366, 16.275], [-4.516, 2.676, 16.282], [0.786, 6.696, 16.285], [-5.874, 6.684, 16.288], [-4.483, 9.399, 16.33], [-7.209, 4.053, 16.337], [-1.822, 8.05, 16.394], [1.498, 4.7, 18.215], [-3.852, 7.37, 18.242], [-1.173, 6.027, 18.297], [0.159, 2.036, 18.282], [-5.181, 4.702, 18.233], [-2.511, 3.366, 18.231], [2.828, 7.382, 18.241], [-2.506, 10.06, 18.291], [0.173, 8.717, 18.264], [-4.526, 9.38, 19.807], [-1.843, 8.042, 19.818], [0.837, 6.704, 19.812], [-5.853, 6.71, 19.808], [-3.184, 5.365, 19.811], [-0.505, 4.032, 19.816], [-7.192, 4.038, 19.811], [-4.51, 2.702, 19.814], [-1.845, 1.362, 19.815], [1.505, 4.704, 21.676], [-3.847, 7.379, 21.674], [-1.172, 6.042, 21.678], [0.167, 2.031, 21.677], [-5.182, 4.706, 21.676], [-2.509, 3.368, 21.68], [2.84, 7.379, 21.675], [-2.509, 10.053, 21.672], [0.166, 8.717, 21.677], [-4.513, 9.385, 22.028], [-1.84, 8.047, 22.034], [0.833, 6.71, 22.03], [-5.852, 6.709, 22.029], [-3.177, 5.374, 22.032], [-0.503, 4.036, 22.032], [-7.189, 4.036, 22.029], [-4.516, 2.698, 22.032], [-1.839, 1.361, 22.032], [1.503, 4.704, 23.984], [-3.848, 7.38, 23.984], [-1.174, 6.042, 23.988], [0.165, 2.03, 23.986], [-5.184, 4.706, 23.989], [-2.51, 3.367, 23.99], [2.839, 7.379, 23.983], [-2.511, 10.053, 23.986], [0.165, 8.717, 23.985], [-4.515, 9.386, 24.339], [-1.842, 8.048, 24.34], [0.832, 6.71, 24.335], [-5.853, 6.71, 24.343], [-3.179, 5.374, 24.343], [-0.504, 4.037, 24.339], [-7.19, 4.036, 24.337], [-4.517, 2.701, 24.338], [-1.841, 1.362, 24.334], [1.494, 4.706, 26.204], [-3.847, 7.375, 26.207], [-1.172, 6.037, 26.215], [0.163, 2.03, 26.207], [-5.184, 4.7, 26.216], [-2.512, 3.369, 26.214], [2.837, 7.381, 26.203], [-2.505, 10.058, 26.207], [0.164, 8.717, 26.201], [-4.518, 9.391, 27.727], [-1.83, 8.048, 27.745], [0.829, 6.714, 27.766], [-5.861, 6.712, 27.746], [-3.177, 5.368, 27.785], [-0.504, 4.033, 27.784], [-7.194, 4.029, 27.779], [-4.514, 2.693, 27.783], [-1.851, 1.359, 27.726]]}, "structure_relaxed_in_r2scan": {"lattice_angstrom": [[4.012, 8.024, 0.0], [-8.024, 4.012, 0.0], [-1.675, 3.179, 45.856]], "species": ["Ta", "Ta", "Ta", "Ta", "Ta", "Ta", "Ta", "Ta", "Ta", "N", "N", "N", "N", "N", "N", "N", "N", "N", "N", "N", "N", "N", "N", "N", "N", "N", "N", "Ta", "Ta", "Ta", "Ta", "Ta", "Ta", "Ta", "Ta", "P", "P", "P", "P", "P", "P", "In", "In", "In", "In", "In", "P", "P", "P", "P", "P", "Al", "Al", "Al", "Al", "Al", "P", "P", "P", "P", "P", "In", "In", "In", "In", "In", "P", "P", "P", "P", "P", "Al", "Al", "Al", "Al", "Al", "P", "P", "P", "P", "P", "In", "In", "In", "In", "In", "P", "P", "P", "P", "P", "Al", "Al", "Al", "Al", "Al", "P", "P", "P", "P", "P", "In", "In", "In", "In", "In", "P", "P", "P", "P", "P", "Al", "Al", "Al", "Al", "Al", "P", "P", "P", "P", "P", "N", "Ta", "Ta", "Ta", "Ta", "Ta", "Ta", "Ta", "N", "N", "N", "N", "N", "N", "N", "N", "N", "N", "N", "N", "N", "N", "N", "N", "N", "N", "Ta", "Ta", "Ta", "Ta", "Ta", "Ta", "Ta", "Ta", "Ta", "Mo", "Mo", "Mo", "Mo", "Mo", "Mo", "Mo", "Mo", "Mo", "Mo", "Mo", "Mo", "Mo", "Mo", "Mo", "Mo", "Mo", "Mo", "Ta", "Ta", "Ta", "Ta", "Ta", "Ta", "Ta", "Ta", "Ta", "N", "N", "N", "N", "N", "N", "N", "N", "N", "N", "N", "N", "N", "N", "N", "N", "N", "N", "Ta", "Ta", "Ta", "Ta", "Ta", "Ta", "Ta", "Ta", "Ta", "Mo", "Mo", "Mo", "Mo", "Mo", "Mo", "Mo", "Mo", "Mo", "Mo", "Mo", "Mo", "Mo", "Mo", "Mo", "Mo", "Mo", "Mo"], "cartesian_positions_angstrom": [[-2.168, 4.167, -16.219], [0.564, 9.621, -16.189], [0.452, 2.874, -16.173], [-2.204, 10.862, -16.149], [-4.779, 5.523, -16.2], [-0.836, 6.779, -16.208], [-3.54, 8.243, -16.159], [3.188, 8.17, -16.146], [1.899, 5.536, -16.144], [-4.169, 10.217, -15.943], [-2.825, 6.213, -15.886], [-0.135, 4.848, -15.918], [-4.197, 3.527, -15.913], [-5.536, 7.502, -15.878], [-1.447, 8.848, -15.939], [-6.831, 4.888, -15.907], [1.141, 7.554, -15.92], [-1.478, 2.161, -15.988], [-2.172, 4.131, -14.095], [-3.46, 8.184, -14.008], [-2.071, 10.874, -13.974], [-4.803, 5.55, -13.966], [-0.839, 0.293, -13.87], [-0.82, 6.789, -13.978], [0.405, 2.802, -13.858], [1.757, 5.531, -13.925], [0.529, 9.64, -13.909], [-1.565, 8.891, -13.838], [-6.935, 4.754, -13.721], [-1.601, 2.222, -13.053], [1.268, 7.514, -13.662], [-5.447, 7.715, -13.505], [-2.822, 6.178, -13.434], [-4.134, 3.602, -13.379], [-0.246, 4.788, -13.386], [-2.217, 4.366, -11.668], [-5.882, 4.112, -11.459], [-4.099, 7.361, -11.473], [1.164, 4.119, -11.389], [-1.999, 8.007, -11.368], [1.147, 8.082, -11.346], [-1.94, 10.146, -9.874], [-1.767, 2.054, -10.037], [-5.866, 6.089, -9.876], [1.994, 6.065, -9.977], [-1.927, 5.973, -9.641], [0.097, 2.011, -8.303], [-4.009, 10.05, -8.388], [-3.864, 2.083, -8.398], [-3.974, 6.021, -8.156], [0.116, 6.036, -8.213], [4.029, 8.028, -7.023], [0.05, 8.107, -7.03], [-3.972, 8.07, -6.988], [0.046, 4.003, -6.973], [-3.977, 3.99, -6.956], [-6.011, 4.0, -5.697], [2.048, 4.018, -5.684], [2.035, 8.032, -5.701], [-1.965, 4.005, -5.678], [-1.958, 8.054, -5.708], [-2.006, 10.03, -4.14], [-6.018, 6.018, -4.14], [2.006, 6.018, -4.14], [-2.006, 2.006, -4.14], [-2.006, 6.018, -4.14], [0.0, 10.03, -2.588], [-4.012, 6.018, -2.588], [-4.012, 10.03, -2.588], [0.0, 2.006, -2.588], [0.0, 6.018, -2.588], [-4.012, 4.012, -1.294], [-4.012, 8.024, -1.294], [0.0, 0.0, -1.294], [0.0, 4.012, -1.294], [0.0, 8.024, -1.294], [-6.018, 4.012, 0.0], [2.006, 4.012, 0.0], [2.006, 8.024, 0.0], [-2.006, 4.012, 0.0], [-2.006, 8.024, 0.0], [-2.006, 10.03, 1.552], [-6.018, 6.018, 1.552], [2.006, 6.018, 1.552], [-2.006, 2.006, 1.552], [-2.006, 6.018, 1.552], [0.0, 10.03, 3.104], [-4.012, 6.018, 3.104], [-4.012, 10.03, 3.104], [0.0, 2.006, 3.104], [0.0, 6.018, 3.104], [-4.012, 4.012, 4.398], [-4.012, 8.024, 4.398], [0.0, 0.0, 4.398], [0.0, 4.012, 4.398], [0.0, 8.024, 4.398], [-6.006, 4.017, 5.693], [1.994, 4.01, 5.718], [2.006, 8.061, 5.694], [-2.01, 4.011, 5.73], [-2.011, 7.988, 5.658], [-1.908, 9.985, 7.173], [1.928, 6.057, 7.229], [-2.115, 6.039, 7.267], [-6.05, 6.003, 7.274], [-1.95, 2.009, 7.308], [-3.963, 10.084, 8.613], [-0.112, 6.103, 8.8], [0.032, 9.939, 8.818], [-4.094, 6.013, 8.892], [0.039, 2.027, 8.931], [-4.13, 8.17, 9.957], [-3.862, 11.941, 10.103], [-0.065, 4.145, 10.136], [-4.012, 3.901, 10.136], [0.168, 8.004, 10.249], [1.95, 4.909, 11.349], [2.219, 7.184, 11.354], [-2.034, 3.727, 11.354], [-5.95, 3.807, 11.48], [-2.607, 8.216, 11.716], [-0.854, 8.237, 11.797], [-2.498, 10.101, 13.436], [0.066, 8.458, 13.594], [-2.284, 3.423, 13.722], [-5.318, 4.677, 13.788], [-3.632, 7.341, 13.907], [2.926, 7.439, 13.903], [1.404, 4.595, 13.942], [-5.719, 6.725, 13.916], [-1.993, 1.288, 13.962], [-4.51, 2.657, 13.991], [-3.268, 5.331, 14.015], [-0.452, 3.998, 14.011], [-4.447, 9.384, 14.057], [0.875, 6.691, 14.074], [-7.19, 3.99, 14.131], [-1.808, 8.166, 14.229], [1.554, 4.713, 16.03], [-2.521, 3.357, 16.004], [-5.135, 4.676, 16.015], [-3.853, 7.36, 16.05], [2.833, 7.338, 16.039], [0.211, 8.718, 16.013], [-2.485, 10.07, 16.047], [0.163, 2.01, 16.055], [-1.163, 6.007, 16.097], [-0.487, 3.991, 16.23], [-1.791, 1.364, 16.22], [-3.114, 5.385, 16.255], [-4.523, 2.641, 16.275], [0.75, 6.712, 16.264], [-5.9, 6.649, 16.187], [-4.412, 9.383, 16.292], [-7.177, 4.07, 16.31], [-1.791, 8.033, 16.334], [1.541, 4.693, 18.166], [-3.858, 7.36, 18.206], [-1.155, 6.008, 18.282], [0.177, 2.025, 18.26], [-5.145, 4.695, 18.196], [-2.506, 3.356, 18.186], [2.834, 7.346, 18.194], [-2.498, 10.052, 18.25], [0.21, 8.713, 18.231], [-4.503, 9.368, 19.799], [-1.824, 8.035, 19.781], [0.85, 6.694, 19.795], [-5.841, 6.694, 19.795], [-3.165, 5.358, 19.795], [-0.481, 4.019, 19.789], [-7.175, 4.029, 19.779], [-4.499, 2.687, 19.793], [-1.822, 1.35, 19.79], [1.544, 4.699, 21.673], [-3.85, 7.371, 21.681], [-1.169, 6.021, 21.639], [0.164, 2.021, 21.648], [-5.143, 4.693, 21.658], [-2.512, 3.347, 21.683], [2.842, 7.354, 21.671], [-2.509, 10.033, 21.646], [0.201, 8.72, 21.663], [-4.491, 9.378, 22.033], [-1.816, 8.033, 22.003], [0.825, 6.696, 22.018], [-5.858, 6.684, 22.015], [-3.155, 5.37, 22.024], [-0.483, 4.028, 22.01], [-7.17, 4.031, 22.002], [-4.525, 2.68, 22.021], [-1.814, 1.345, 22.019], [1.541, 4.686, 23.963], [-3.847, 7.369, 23.974], [-1.172, 6.034, 23.95], [0.165, 2.023, 23.959], [-5.151, 4.706, 23.956], [-2.505, 3.339, 23.966], [2.838, 7.368, 23.966], [-2.503, 10.024, 23.952], [0.196, 8.718, 23.968], [-4.493, 9.394, 24.325], [-1.815, 8.032, 24.297], [0.821, 6.681, 24.298], [-5.864, 6.68, 24.312], [-3.148, 5.36, 24.313], [-0.485, 4.046, 24.29], [-7.163, 4.02, 24.279], [-4.538, 2.693, 24.306], [-1.81, 1.345, 24.323], [1.516, 4.694, 26.191], [-3.841, 7.372, 26.191], [-1.157, 6.03, 26.187], [0.171, 2.018, 26.187], [-5.173, 4.694, 26.184], [-2.498, 3.347, 26.183], [2.844, 7.37, 26.192], [-2.5, 10.041, 26.188], [0.181, 8.708, 26.19], [-4.505, 9.392, 27.727], [-1.812, 8.038, 27.72], [0.829, 6.685, 27.752], [-5.865, 6.695, 27.716], [-3.154, 5.345, 27.691], [-0.489, 4.033, 27.766], [-7.168, 4.017, 27.765], [-4.52, 2.695, 27.749], [-1.831, 1.356, 27.702]]}}, {"contact_face": "(001)", "contact_strains_percent": [3.1, 3.1], "area_angstrom2": 80.5, "formula": "Al20In20Mo32N49P46Ta46", "electron_barrier_eV": 1.18, "hole_barrier_eV": 1.05, "interface_energy_J_per_m2": 0.68, "rough_electron_barriers_at_the_semiconductors_upper_and_lower_faces_from_the_field_in_its_middle_eV": [1.12, 1.24], "k_mesh": [4, 4, 1], "largest_force_eV_per_angstrom": 0.371, "relaxation_settled": false, "thickest_mixed_layer_angstrom": 0.0, "contact_atoms": 127, "contact_atoms_over_3.6_angstrom_from_the_semiconductors": 96, "structure_from_the_learned_potential": {"lattice_angstrom": [[4.012, 8.024, 0.0], [-8.024, 4.012, 0.0], [1.445, 2.701, 45.025]], "species": ["Ta", "Ta", "Ta", "Ta", "Ta", "Ta", "Ta", "Ta", "N", "N", "N", "N", "N", "N", "N", "N", "N", "N", "N", "N", "N", "N", "N", "Ta", "N", "Ta", "Ta", "Ta", "Ta", "Ta", "Ta", "P", "P", "P", "P", "P", "P", "In", "In", "In", "In", "In", "P", "P", "P", "P", "P", "Al", "Al", "Al", "Al", "Al", "P", "P", "P", "P", "P", "In", "In", "In", "In", "In", "P", "P", "P", "P", "P", "Al", "Al", "Al", "Al", "Al", "P", "P", "P", "P", "P", "In", "In", "In", "In", "In", "P", "P", "P", "P", "P", "Al", "Al", "Al", "Al", "Al", "P", "P", "P", "P", "P", "In", "In", "In", "In", "In", "P", "P", "P", "P", "P", "Al", "Al", "Al", "Al", "Al", "P", "P", "P", "P", "P", "N", "Ta", "Ta", "Ta", "Ta", "Ta", "Ta", "N", "N", "N", "N", "Ta", "N", "N", "N", "N", "N", "N", "N", "N", "N", "N", "N", "N", "Ta", "Ta", "Ta", "Ta", "Ta", "Ta", "Ta", "Ta", "Mo", "Mo", "Mo", "Mo", "Mo", "Mo", "Mo", "Mo", "Mo", "Mo", "Mo", "Mo", "Mo", "Mo", "Mo", "Mo", "Ta", "Ta", "Ta", "Ta", "Ta", "Ta", "Ta", "Ta", "N", "N", "N", "N", "N", "N", "N", "N", "N", "N", "N", "N", "N", "N", "N", "N", "Ta", "Ta", "Ta", "Ta", "Ta", "Ta", "Ta", "Ta", "Mo", "Mo", "Mo", "Mo", "Mo", "Mo", "Mo", "Mo", "Mo", "Mo", "Mo", "Mo", "Mo", "Mo", "Mo", "Mo"], "cartesian_positions_angstrom": [[-3.633, 3.196, -16.115], [-4.665, 6.306, -16.078], [-2.7, 10.283, -16.073], [1.395, 8.34, -16.088], [2.364, 5.359, -16.071], [-1.773, 7.201, -16.019], [-0.666, 4.212, -16.05], [0.266, 1.346, -16.053], [-5.713, 4.313, -15.84], [-1.678, 2.275, -15.879], [3.405, 7.342, -15.817], [-2.72, 5.154, -15.795], [1.379, 3.332, -15.765], [0.282, 6.275, -15.748], [-0.72, 9.203, -15.713], [-3.725, 8.32, -15.659], [1.434, 8.184, -14.03], [-3.783, 3.284, -13.966], [-1.865, 6.95, -13.907], [2.34, 5.469, -13.852], [-4.701, 6.25, -13.807], [-2.654, 10.405, -13.791], [0.376, 1.358, -13.788], [-5.69, 4.408, -13.768], [-0.561, 4.325, -13.763], [-0.758, 9.63, -13.727], [-2.379, 5.01, -13.715], [0.541, 6.486, -13.713], [1.23, 3.205, -13.716], [3.498, 7.515, -13.618], [-3.933, 8.078, -13.439], [-0.231, 8.16, -11.75], [-5.759, 7.887, -11.463], [-2.404, 8.133, -11.321], [-2.871, 4.155, -11.291], [3.148, 7.85, -11.263], [-5.125, 4.044, -11.262], [-2.086, 1.865, -10.131], [2.079, 5.95, -9.969], [-5.934, 6.003, -9.781], [-2.061, 10.14, -9.754], [-2.19, 6.077, -9.732], [0.01, 6.021, -8.438], [-0.055, 2.039, -8.421], [0.054, 9.988, -8.316], [-4.059, 10.031, -8.209], [-4.063, 6.046, -8.077], [-0.002, 4.018, -7.076], [0.028, 7.999, -7.037], [-0.027, 0.057, -7.028], [-3.993, 3.959, -6.957], [-4.007, 8.067, -6.878], [-6.036, 4.005, -5.707], [1.962, 4.025, -5.686], [2.004, 8.026, -5.697], [-1.971, 4.008, -5.703], [-1.955, 8.02, -5.683], [-2.006, 10.03, -4.14], [-6.018, 6.018, -4.14], [2.006, 6.018, -4.14], [-2.006, 2.006, -4.14], [-2.006, 6.018, -4.14], [0.0, 10.03, -2.588], [-4.012, 6.018, -2.588], [-4.012, 10.03, -2.588], [0.0, 2.006, -2.588], [0.0, 6.018, -2.588], [-4.012, 4.012, -1.294], [-4.012, 8.024, -1.294], [0.0, 0.0, -1.294], [0.0, 4.012, -1.294], [0.0, 8.024, -1.294], [-6.018, 4.012, 0.0], [2.006, 4.012, 0.0], [2.006, 8.024, 0.0], [-2.006, 4.012, 0.0], [-2.006, 8.024, 0.0], [-2.006, 10.03, 1.552], [-6.018, 6.018, 1.552], [2.006, 6.018, 1.552], [-2.006, 2.006, 1.552], [-2.006, 6.018, 1.552], [0.0, 10.03, 3.104], [-4.012, 6.018, 3.104], [-4.012, 10.03, 3.104], [0.0, 2.006, 3.104], [0.0, 6.018, 3.104], [-4.012, 4.012, 4.398], [-4.012, 8.024, 4.398], [0.0, 0.0, 4.398], [0.0, 4.012, 4.398], [0.0, 8.024, 4.398], [-6.01, 4.002, 5.694], [2.012, 4.009, 5.721], [2.01, 8.031, 5.699], [-2.022, 3.942, 5.688], [-2.004, 8.07, 5.661], [-2.119, 6.02, 7.109], [-6.06, 5.992, 7.267], [-1.93, 10.036, 7.278], [2.048, 6.044, 7.272], [-2.015, 1.967, 7.322], [-0.12, 5.992, 8.608], [-4.023, 5.99, 8.766], [-3.92, 10.091, 8.824], [-0.007, 1.975, 8.885], [0.024, 9.967, 8.957], [-0.04, 4.087, 10.009], [-4.078, 8.032, 10.046], [-0.193, 7.836, 10.088], [-3.844, 4.028, 10.198], [-7.708, 4.019, 10.25], [1.91, 4.61, 11.276], [-5.736, 4.65, 11.424], [1.626, 6.896, 11.464], [-2.222, 7.75, 11.456], [-1.839, 4.069, 11.517], [3.17, 7.617, 11.652], [-2.067, 5.932, 13.417], [3.751, 7.671, 13.578], [-4.904, 5.052, 13.676], [-1.4, 2.721, 13.742], [-2.884, 8.764, 13.774], [1.589, 4.145, 13.82], [0.578, 2.206, 13.822], [-4.138, 6.916, 13.842], [1.832, 8.948, 13.879], [-0.168, 5.054, 13.89], [0.735, 7.08, 13.901], [-2.497, 10.774, 13.913], [-3.215, 4.092, 13.963], [2.774, 5.959, 13.972], [-1.122, 7.898, 14.002], [-5.358, 4.947, 15.72], [-2.196, 5.971, 15.823], [-1.301, 3.028, 15.793], [3.771, 8.005, 15.81], [-3.244, 8.878, 15.865], [1.817, 3.967, 15.851], [-0.242, 10.004, 15.919], [0.821, 6.974, 15.948], [-2.24, 10.903, 16.037], [1.711, 9.036, 16.111], [0.708, 1.987, 16.06], [-3.308, 3.954, 16.122], [-4.184, 6.893, 16.122], [-0.265, 5.0, 16.156], [-1.179, 8.033, 16.174], [2.835, 5.989, 16.172], [-1.245, 2.96, 17.953], [3.786, 7.981, 17.953], [-5.266, 4.958, 17.914], [-0.24, 9.991, 18.045], [0.783, 6.971, 18.014], [1.777, 3.947, 17.949], [-3.236, 8.966, 17.983], [-2.24, 5.96, 17.989], [0.769, 1.95, 19.427], [-2.245, 10.992, 19.447], [-3.25, 3.967, 19.451], [1.78, 8.982, 19.46], [2.784, 5.965, 19.455], [-4.253, 6.958, 19.44], [-1.239, 7.968, 19.47], [-0.233, 4.954, 19.453], [-1.233, 2.965, 21.255], [3.783, 7.978, 21.258], [-5.248, 4.97, 21.252], [-0.233, 9.986, 21.272], [0.777, 6.974, 21.272], [1.779, 3.967, 21.256], [-3.24, 8.979, 21.263], [-2.236, 5.97, 21.26], [0.772, 1.963, 21.582], [-2.237, 10.984, 21.599], [-3.243, 3.963, 21.6], [1.772, 8.982, 21.606], [2.781, 5.974, 21.603], [-4.242, 6.974, 21.592], [-1.23, 7.979, 21.612], [-0.227, 4.971, 21.6], [-1.231, 2.966, 23.479], [3.783, 7.985, 23.486], [-5.249, 4.973, 23.486], [-0.234, 9.984, 23.5], [0.773, 6.975, 23.487], [1.776, 3.966, 23.479], [-3.24, 8.98, 23.489], [-2.238, 5.97, 23.478], [0.774, 1.962, 23.81], [-2.239, 10.99, 23.829], [-3.244, 3.966, 23.82], [1.778, 8.987, 23.82], [2.785, 5.977, 23.819], [-4.241, 6.974, 23.811], [-1.237, 7.98, 23.821], [-0.233, 4.969, 23.809], [-1.249, 2.955, 25.627], [3.774, 7.979, 25.64], [-5.248, 4.962, 25.64], [-0.237, 9.984, 25.656], [0.776, 6.985, 25.63], [1.784, 3.969, 25.623], [-3.246, 8.984, 25.64], [-2.253, 5.966, 25.623], [0.776, 1.967, 27.081], [-2.247, 10.988, 27.152], [-3.255, 3.949, 27.142], [1.762, 8.984, 27.133], [2.782, 5.985, 27.124], [-4.252, 6.976, 27.105], [-1.24, 7.964, 27.102], [-0.229, 4.97, 27.017]]}, "structure_relaxed_in_r2scan": {"lattice_angstrom": [[4.012, 8.024, 0.0], [-8.024, 4.012, 0.0], [1.426, 2.647, 44.969]], "species": ["Ta", "Ta", "Ta", "Ta", "Ta", "Ta", "Ta", "Ta", "N", "N", "N", "N", "N", "N", "N", "N", "N", "N", "N", "N", "N", "N", "N", "Ta", "N", "Ta", "Ta", "Ta", "Ta", "Ta", "Ta", "P", "P", "P", "P", "P", "P", "In", "In", "In", "In", "In", "P", "P", "P", "P", "P", "Al", "Al", "Al", "Al", "Al", "P", "P", "P", "P", "P", "In", "In", "In", "In", "In", "P", "P", "P", "P", "P", "Al", "Al", "Al", "Al", "Al", "P", "P", "P", "P", "P", "In", "In", "In", "In", "In", "P", "P", "P", "P", "P", "Al", "Al", "Al", "Al", "Al", "P", "P", "P", "P", "P", "In", "In", "In", "In", "In", "P", "P", "P", "P", "P", "Al", "Al", "Al", "Al", "Al", "P", "P", "P", "P", "P", "N", "Ta", "Ta", "Ta", "Ta", "Ta", "Ta", "N", "N", "N", "N", "Ta", "N", "N", "N", "N", "N", "N", "N", "N", "N", "N", "N", "N", "Ta", "Ta", "Ta", "Ta", "Ta", "Ta", "Ta", "Ta", "Mo", "Mo", "Mo", "Mo", "Mo", "Mo", "Mo", "Mo", "Mo", "Mo", "Mo", "Mo", "Mo", "Mo", "Mo", "Mo", "Ta", "Ta", "Ta", "Ta", "Ta", "Ta", "Ta", "Ta", "N", "N", "N", "N", "N", "N", "N", "N", "N", "N", "N", "N", "N", "N", "N", "N", "Ta", "Ta", "Ta", "Ta", "Ta", "Ta", "Ta", "Ta", "Mo", "Mo", "Mo", "Mo", "Mo", "Mo", "Mo", "Mo", "Mo", "Mo", "Mo", "Mo", "Mo", "Mo", "Mo", "Mo"], "cartesian_positions_angstrom": [[-3.515, 3.172, -16.059], [-4.587, 6.286, -16.044], [-2.688, 10.202, -16.013], [1.475, 8.343, -16.062], [2.465, 5.304, -16.019], [-1.764, 7.232, -16.015], [-0.667, 4.16, -16.023], [0.281, 1.269, -16.046], [-5.651, 4.25, -15.865], [-1.608, 2.23, -15.861], [3.418, 7.296, -15.819], [-2.646, 5.184, -15.816], [1.39, 3.262, -15.777], [0.36, 6.228, -15.798], [-0.652, 9.241, -15.819], [-3.674, 8.255, -15.679], [1.419, 8.236, -13.99], [-3.713, 3.194, -13.959], [-1.823, 6.973, -13.913], [2.478, 5.504, -13.839], [-4.643, 6.167, -13.817], [-2.564, 10.309, -13.832], [0.477, 1.244, -13.846], [-5.618, 4.268, -13.835], [-0.556, 4.271, -13.749], [-0.555, 9.366, -13.787], [-2.4, 4.971, -13.724], [0.344, 6.415, -13.796], [1.207, 3.164, -13.739], [3.311, 7.436, -13.601], [-3.951, 8.029, -13.404], [-0.235, 8.038, -11.694], [-5.782, 7.884, -11.502], [-2.408, 8.067, -11.274], [-2.866, 4.127, -11.27], [3.153, 7.888, -11.246], [-5.101, 4.025, -11.251], [-2.083, 1.862, -10.092], [2.062, 5.96, -9.986], [-5.942, 5.999, -9.799], [-2.042, 10.11, -9.765], [-2.206, 6.041, -9.686], [0.007, 6.006, -8.431], [-0.052, 2.041, -8.409], [0.048, 9.969, -8.31], [-4.059, 10.026, -8.233], [-4.096, 6.04, -8.065], [-0.0, 4.012, -7.058], [0.022, 7.98, -7.029], [-0.028, 0.045, -7.032], [-4.008, 3.945, -6.956], [-4.009, 8.072, -6.882], [-6.046, 4.001, -5.701], [1.966, 4.026, -5.681], [2.005, 8.025, -5.698], [-1.985, 4.008, -5.702], [-1.962, 8.018, -5.682], [-2.006, 10.03, -4.14], [-6.018, 6.018, -4.14], [2.006, 6.018, -4.14], [-2.006, 2.006, -4.14], [-2.006, 6.018, -4.14], [0.0, 10.03, -2.588], [-4.012, 6.018, -2.588], [-4.012, 10.03, -2.588], [0.0, 2.006, -2.588], [0.0, 6.018, -2.588], [-4.012, 4.012, -1.294], [-4.012, 8.024, -1.294], [0.0, 0.0, -1.294], [0.0, 4.012, -1.294], [0.0, 8.024, -1.294], [-6.018, 4.012, 0.0], [2.006, 4.012, 0.0], [2.006, 8.024, 0.0], [-2.006, 4.012, 0.0], [-2.006, 8.024, 0.0], [-2.006, 10.03, 1.552], [-6.018, 6.018, 1.552], [2.006, 6.018, 1.552], [-2.006, 2.006, 1.552], [-2.006, 6.018, 1.552], [0.0, 10.03, 3.104], [-4.012, 6.018, 3.104], [-4.012, 10.03, 3.104], [0.0, 2.006, 3.104], [0.0, 6.018, 3.104], [-4.012, 4.012, 4.398], [-4.012, 8.024, 4.398], [0.0, 0.0, 4.398], [0.0, 4.012, 4.398], [0.0, 8.024, 4.398], [-6.011, 3.999, 5.706], [2.008, 4.013, 5.728], [2.011, 8.042, 5.698], [-2.022, 3.96, 5.693], [-2.003, 8.075, 5.667], [-2.083, 6.033, 7.124], [-6.061, 5.995, 7.269], [-1.925, 10.035, 7.29], [2.037, 6.055, 7.262], [-2.023, 1.979, 7.311], [-0.096, 6.024, 8.653], [-4.011, 6.001, 8.752], [-3.941, 10.1, 8.805], [-0.027, 1.989, 8.876], [0.035, 9.959, 8.97], [-0.037, 4.093, 10.012], [-4.052, 8.039, 10.019], [-0.189, 7.848, 10.153], [-3.821, 4.032, 10.161], [-7.757, 4.024, 10.217], [1.936, 4.585, 11.268], [-5.75, 4.669, 11.303], [1.7, 6.862, 11.524], [-2.25, 7.804, 11.506], [-1.853, 4.126, 11.487], [3.216, 7.622, 11.691], [-2.181, 5.909, 13.447], [3.878, 7.943, 13.588], [-5.257, 4.747, 13.659], [-1.583, 2.82, 13.721], [-2.977, 9.002, 13.72], [1.928, 3.69, 13.742], [0.729, 1.916, 13.767], [-4.238, 6.816, 13.819], [1.838, 8.919, 13.864], [-0.169, 5.024, 13.89], [0.622, 7.001, 13.868], [-2.254, 10.836, 13.86], [-3.245, 3.955, 13.907], [3.035, 5.758, 13.919], [-1.18, 7.807, 14.022], [-5.244, 4.859, 15.806], [-2.22, 5.878, 15.743], [-1.21, 2.91, 15.772], [3.814, 7.903, 15.744], [-3.155, 8.848, 15.808], [1.797, 3.86, 15.789], [-0.234, 9.898, 15.887], [0.841, 6.89, 15.872], [-2.155, 10.834, 16.073], [1.721, 8.984, 16.046], [0.768, 1.894, 16.026], [-3.246, 3.8, 16.06], [-4.202, 6.88, 16.051], [-0.231, 4.884, 16.036], [-1.179, 7.96, 16.128], [2.899, 5.809, 16.037], [-1.206, 2.882, 17.899], [3.804, 7.892, 17.889], [-5.24, 4.881, 17.907], [-0.204, 9.9, 18.004], [0.824, 6.875, 17.936], [1.801, 3.874, 17.894], [-3.21, 8.88, 17.935], [-2.206, 5.876, 17.912], [0.794, 1.868, 19.374], [-2.219, 10.901, 19.392], [-3.214, 3.887, 19.392], [1.817, 8.891, 19.4], [2.81, 5.883, 19.392], [-4.217, 6.878, 19.388], [-1.208, 7.876, 19.401], [-0.203, 4.872, 19.383], [-1.197, 2.895, 21.195], [3.839, 7.881, 21.23], [-5.244, 4.854, 21.236], [-0.232, 9.905, 21.223], [0.775, 6.861, 21.238], [1.78, 3.886, 21.204], [-3.2, 8.913, 21.203], [-2.18, 5.875, 21.227], [0.786, 1.884, 21.525], [-2.215, 10.879, 21.548], [-3.205, 3.866, 21.534], [1.801, 8.905, 21.533], [2.812, 5.869, 21.536], [-4.221, 6.898, 21.524], [-1.218, 7.9, 21.543], [-0.204, 4.861, 21.536], [-1.197, 2.878, 23.425], [3.815, 7.884, 23.447], [-5.23, 4.869, 23.448], [-0.224, 9.89, 23.449], [0.787, 6.876, 23.45], [1.783, 3.873, 23.435], [-3.205, 8.901, 23.437], [-2.203, 5.879, 23.437], [0.766, 1.887, 23.754], [-2.221, 10.866, 23.775], [-3.188, 3.844, 23.75], [1.806, 8.928, 23.742], [2.832, 5.848, 23.753], [-4.214, 6.921, 23.734], [-1.238, 7.905, 23.762], [-0.216, 4.845, 23.759], [-1.213, 2.866, 25.58], [3.803, 7.887, 25.594], [-5.222, 4.877, 25.583], [-0.211, 9.894, 25.598], [0.803, 6.893, 25.583], [1.809, 3.879, 25.582], [-3.214, 8.896, 25.596], [-2.222, 5.879, 25.575], [0.804, 1.873, 27.029], [-2.229, 10.898, 27.07], [-3.226, 3.857, 27.06], [1.796, 8.897, 27.09], [2.812, 5.898, 27.09], [-4.215, 6.887, 27.059], [-1.216, 7.878, 27.045], [-0.188, 4.887, 26.969]]}}], "notes_on_the_results": {"notes": ["in cells 1 and 2 the two interfaces together are rich in the semiconductor's anions, as the search could choose among a face's endings and add atoms; a real contact with fewer to draw on could have another barrier", "the relaxation of cell 2 stopped before it had settled, so those values aren't a fully relaxed interface's", "a negative interface energy may mean that the two crystals gain by reacting, or may come from where a free chemical potential was put in its range. The barrier is that of the arrangements found, and another search could give a different one", "the search could add or remove atoms at the chemical potentials given, as if from a reservoir, and the interface energy includes what that gained; had the two crystals been their only source, with pure elements left over or the alloy's proportions shifted, the same cells would give 2.43 J/m², or less if those elements reacted in turn", "along (001) this ordered alloy is a stack of pure planes, and the search tried only three of each face's four endings, so which parent compound's layer meets the contact, and a surplus of up to a plane, may come from that limit or from only a slight preference"]}, "run_times": ["structure search with the learned potential PET-MAD, 2 runs (213 to 228 atoms): 1,040 to 1,222 s each on 16 vCPUs (AMD EPYC).", "r²SCAN relaxation in our DFT code, 2 runs (213 to 228 atoms): 1,204 to 1,571 s each on 16 vCPUs (AMD EPYC).", "r²SCAN single point in our DFT code (228 atoms): 575 s on 60 vCPUs (AMD EPYC).", "r²SCAN single point in our DFT code (213 atoms): 404 s on 60 vCPUs (Intel Xeon)."]}